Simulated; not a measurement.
{"formula": "NdEr3S6", "space_group": "P2_1/m", "property": "point defect", "of": {"defect": "S vacancy", "site": ["S", "2e", 0.4777, 0.25, 0.1117]}, "method": {"name": "r²SCAN supercell at one k-point, searched from several starting structures in PBEsol, corrected for its size, and set against HSE06's band edges", "program": "VASP 6.6.1, with our DFT code for the band edges and the permittivity, and pydefect 0.10.1 for the correction", "known_error": "Seven anion vacancies' levels were 0.6 eV from measured ones on average; formation energies were 0.5 eV off for Schottky and Frenkel pairs, nearly all in halides, and a like calculation of neutral oxygen vacancies was 0.8 eV off."}, "notes": ["The remaining notes are on the crystal's structure and ground state.", "Nd and Er are calculated as trivalent, with their 4f electrons held in the core, so those moments and levels are left out. Their PAW files are pslibrary's, regenerated with an added f projector that was set by agreement with VASP.", "The gap in r²SCAN is typically 20 to 30% too narrow, by our tests."], "caution": "Some of these results are doubtful; see the notes after them.", "values": {"host_band_gap_eV": 1.8, "stable_charges": [2, 1, 0], "further_charges_may_be_stable": true, "transition_levels": [{"charges": "+2/+1", "above_valence_band_eV": 1.64, "below_conduction_band_eV": 0.16, "kind": "shallow donor"}, {"charges": "+1/0", "above_valence_band_eV": 1.76, "below_conduction_band_eV": 0.04, "kind": "shallow donor"}], "formation_energy_with_fermi_level_at_valence_band_top_eV": {"+2": -1.67, "+1": -0.03, "0": 1.73}, "formation_energy_with_fermi_level_in_mid_gap_eV": 0.13, "growth_for_these_energies": {"favours_the_defect": "most", "chemical_potentials_from_elements_at_0_K_eV": {"S": -2.04}, "in_equilibrium_with": ["solid Er₂S₃ (structure by analogy)", "solid Nd₄Er₁₁S₂₂ from the Materials Project"]}, "opposite_growth": {"chemical_potentials_from_elements_at_0_K_eV": {"S": 0.0}, "in_equilibrium_with": ["elemental S"], "adds_to_formation_energy_eV": 2.04}}, "structure": {"cell": {"a": 10.992, "b": 3.952, "c": 11.262, "beta": 108.85}, "sites": [["Nd", "2e", 0.0492, 0.25, 0.1952], ["Er", "2e", 0.1614, 0.25, 0.5868], ["Er", "2e", 0.4412, 0.25, 0.3328], ["Er", "2e", 0.6801, 0.25, 0.0019], ["S", "2e", 0.1186, 0.25, 0.9635], ["S", "2e", 0.3944, 0.25, 0.5584], ["S", "2e", 0.4777, 0.25, 0.1117], ["S", "2e", 0.7343, 0.25, 0.7719], ["S", "2e", 0.8027, 0.25, 0.2513], ["S", "2e", 0.9182, 0.25, 0.5932]], "relaxed_in": "r²SCAN", "starting_structure": "a calculated one from the Materials Project"}, "ground_state": {"method": "r²SCAN", "program": "our DFT code", "energy_above_hull_meV_per_atom": 0, "magnetic_order_without_4f_moments": "none"}, "notes_on_the_results": {"notes": ["Charges from +2 to 0 were calculated, in a supercell of 60 atoms whose images lie 11.0 Å apart. There, at one mean-value k-point, away from Γ, VASP relaxed seven defect structures with PBEsol, and then, with r²SCAN, the best at each charge that the defect held. A relaxation stops, often at its first step in the second functional, once it is predicted to gain under 4 meV more in the first or 8 meV in the second, and that gain is counted. One that runs out of steps may have up to 50 meV left. The size correction (after Kumagai and Oba) uses a static permittivity of 14.3 to 16.9 by axis. Of three sites it is on the one that is lowest at a charge of +2, by 0.35 and 0.97 eV in PBEsol. Its other charges were started only there, and on another site its levels may differ. Of the six sites that S has, only three were calculated.", "Aligned by the mean electrostatic potential, HSE06's valence-band top lies 0.36 eV below r²SCAN's, and its conduction-band bottom 0.11 eV above r²SCAN's, whose gap is 1.33 eV with the supercell's settings. The 4f electrons of Nd and Er are held in the core, so any band edge, level or trapping that they would bring is left out. Unless it is said below, a deep level stays put while those edges move, so its depth changes by that edge's shift.", "The level (+2/+1) is shallow: no deeper state of its electron was found by a search that began in PBEsol, and a hydrogen-like model with a calculated band mass of 0.69 free-electron masses binds it by roughly 0.16 eV. The level (+1/0) is shallow: no deeper state of its electron was found by a search that began in PBEsol, and a hydrogen-like model with a calculated band mass of 0.69 free-electron masses binds it by roughly 0.039 eV.", "At a charge of +2, its 4 nearest Er (at first 2.65 to 2.87 Å away) move about 0.3 Å outwards.", "No run was made at a negative charge, since the search stops where PBEsol shows no level of the defect's own for more electrons, so such a state isn't ruled out.", "With the Fermi level less than 0.84 eV above the valence-band top its energy is below zero, so it would form until it had pushed the Fermi level back."]}, "run_times": {"this_property": ["Our DFT code, r²SCAN single point (20 atoms, 24 k-points): 19 s on 4 vCPUs (Intel Xeon).", "Our DFT code, HSE06 single point (20 atoms, 48 k-points): 1.9 min on 32 vCPUs (AMD EPYC).", "Our DFT code, r²SCAN single point with band energies (20 atoms, 48 k-points, bands at 4 k-points): 24 s on 4 vCPUs (Intel Xeon).", "Our DFT code, r²SCAN DFPT Γ-point phonons, permittivity and Born charges with their ground state (20 atoms, 48 k-points, 336-point k-mesh for the field's response in a reduced basis): 34 min on 16 vCPUs (Intel Xeon).", "pydefect, finite-size charge corrections, 6 runs: 2 to 3 s each on 4 vCPUs (AMD EPYC), summing to 14 s.", "Its runs, timed or not, include those on the perfect crystal, and any on an element, but not those behind its hull of competing phases."]}}